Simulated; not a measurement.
{"formula": "Zr3NbAl8", "space_group": "R3m", "property": "optical response and colour of a metal", "method": {"name": "r²SCAN", "program": "dft", "known_error": "In our tests on 21 metals, its reflectance near 633 nm missed the measured one by 4 percentage points in the median, but by 19 to 28 in copper, TiN and AuAl₂, and in an earlier test by 38 in VN."}, "notes": ["The spectrum is that of independent particles, without local fields or spin–orbit coupling. The free electrons' damping isn't calculated, but taken as 0.1 eV. The transitions between bands are smeared by 0.1 eV, and their lifetimes, which would smooth peaks and dips, are left out.", "A reflectance is a flat surface's at normal incidence, and the colour is that of its mirror reflection in daylight. They and ε are means over polarisations. The film is free-standing and has that mean ε, and the sunlight is AM1.5G. The sphere is far smaller than the wavelength, and a value for a range is a mean over photon energy.", "The lowest plasmon is taken as the first energy at which ε₁ rises through zero with an ε₂ under 2, or under 5 if that zero is sharp. The strongest peak of energy loss can lie far higher. Over 8 eV ε₁ often grazes zero, so the plasmon can be many eV wide, and another zero could have counted. Its energy hasn't been tested against measurement."], "structure": {"cell": {"a": 5.255, "c": 25.757}, "sites": [["Zr", "3a", 0, 0, 0], ["Zr", "3a", 0, 0, 0.1261], ["Zr", "3a", 0, 0, 0.503], ["Nb", "3a", 0, 0, 0.6255], ["Al", "3a", 0, 0, 0.3135], ["Al", "3a", 0, 0, 0.8138], ["Al", "9b", 0.1664, 0.8336, 0.8975], ["Al", "9b", 0.1668, 0.8332, 0.3964]], "relaxed_in": "r²SCAN", "starting_structure": "a calculated one from the Alexandria database"}, "values": {"unscreened_plasma_energy_of_free_electrons_eV": 3.14, "least_unscreened_plasma_energy_over_polarisations_eV": 3.08, "polarisation_of_plasmon_and_onset": "none, as they are those of the mean ε", "lowest_plasmon_eV": 16.77, "interband_onset_eV": null, "reflectance_percent": {"450 nm": 53, "550 nm": 53, "633 nm": 57, "650 nm": 57}, "permittivity_at_633_nm": {"ε1": 3.8, "ε2": 27}, "interband_ε2": {"0.5 eV": 58, "0.75 eV": 43, "1 eV": 34, "1.25 eV": 28, "1.5 eV": 24, "2 eV": 26, "3 eV": 19, "5 eV": 12}, "colour_CIELAB": {"L*": 78, "a*": 1, "b*": 1, "C*": 2}, "sunlight_absorbed_by_an_opaque_piece_percent": 44, "daylight_through_a_10_nm_film_percent": 19, "width_of_hyperbolic_range_eV": 0.0, "absorption_of_a_small_sphere_in_water_um2_per_um3": {"400 to 700 nm": 11, "700 to 1350 nm": 4.4}, "mean_interband_ε2_from_800_to_2500_nm": 35}, "ground_state": {"method": "r²SCAN", "program": "dft", "energy_above_hull_meV_per_atom": 32, "magnetic_order": "none"}, "notes_on_the_results": {"notes": ["The free electrons' plasma energy is 3.14 eV (3.1 across c and 3.3 along c). The mean ε₁ first rises through zero at 0.65 eV, but with an ε₂ of 49 that is too damped to count as a plasmon. The lowest zero that is sharp, or has little loss, is the plasmon at 16.77 eV.", "The mean ε₂ of the transitions between bands is already over 1 at 0.3 eV, the lowest energy that is looked at, so no onset is given. A clear window, in which it stays under 1 just above the plasmon, is looked for only where the plasmon lies under 5 eV.", "The absorption of a small sphere of it in water has no strong, clear peak between 0.5 and 5 eV, but rises to 46 μm² per μm³ by 5 eV. The sphere's plasmon needs ε₁ near −3.5 and a small ε₂.", "From 3.22 eV to 3.31 eV, ε₁ is negative for one polarisation and positive for another. But to count as hyperbolic it has to be larger in size than ε₂ in both, and no such range is 0.05 eV wide. Within that stretch it comes nearest at 3.28 eV, where ε is −0.26 + 18i across c and 0.02 + 18i along c."]}, "run_times": {"this_property": ["r²SCAN single point with independent-particle optics (12 atoms, 256 k-points, 119 bands, k·p interpolation between the k-points): 62 s on 4 vCPUs (AMD EPYC)."]}}